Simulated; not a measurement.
{"formula": "ZnInPS", "space_group": "R3m", "property": "band gap", "method": {"name": "HSE06, without phonons or spin–orbit coupling, but for the values that name the coupling", "program": "dft", "known_error": "In our tests on 150 semiconductors to which it gave 1 to 4 eV, HSE06 missed the measured gap by 0.3 eV on average, and was up to about 1 eV too narrow in ionic ones."}, "structure": {"cell": {"a": 4.033, "c": 19.538}, "sites": [["Zn", "3a", 0, 0, 0], ["In", "3a", 0, 0, 0.4977], ["P", "3a", 0, 0, 0.1196], ["S", "3a", 0, 0, 0.6279]], "relaxed_in": "r²SCAN", "starting_structure": "a calculated one from the Alexandria database"}, "values": {"band_gap_eV": 1.7, "gap_type": "direct", "valence_top_at": "Γ", "conduction_bottom_at": "Γ", "least_direct_gap_eV": 1.7, "band_gap_with_spin_orbit_eV": 1.67}, "ground_state": {"method": "r²SCAN", "program": "dft", "energy_above_hull_meV_per_atom": 67, "band_gap_eV": 1.24, "magnetic_order": "none"}, "notes_on_the_results": {"notes": ["The gap with spin–orbit coupling is HSE06's, less the 0.03 eV that the coupling takes from the gap in r²SCAN on this structure."]}, "run_times": {"this_property": ["HSE06 single point (4 atoms, 196 k-points): 8 s on 16 vCPUs (AMD EPYC).", "r²SCAN+SOC single point with band energies (4 atoms, 108 k-points, with a search for the band edges over many further k-points): 6 s on 16 vCPUs (AMD EPYC).", "Together these used 3.7 vCPU-minutes.", "Of these, the runs added for a study of the band edges with spin–orbit coupling (methods run: r²SCAN+SOC) used 96 vCPU-seconds.", "A calculation may also rest on runs that weren't added for it."]}}